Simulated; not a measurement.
{"formula": "Cd2SeS", "space_group": "P3m1", "property": "band gap", "method": {"name": "HSE06, without phonons or spin–orbit coupling, but for the values that name the coupling", "program": "dft", "known_error": "In our tests on 150 semiconductors to which it gave 1 to 4 eV, HSE06 missed the measured gap by 0.3 eV on average, and was up to about 1 eV too narrow in ionic ones."}, "notes": ["In our tests on 16 gaps under 4 eV, HSE06 with the coupling was 0.2 eV narrower than measured on average, and it can be 1 eV narrower in an ionic crystal."], "values": {"band_gap_eV": 1.73, "gap_type": "direct", "valence_top_at": "Γ", "conduction_bottom_at": "Γ", "least_direct_gap_eV": 1.73, "band_gap_with_spin_orbit_eV": 1.63}, "structure": {"cell": {"a": 4.228, "c": 6.894}, "sites": [["Cd", "1a", 0, 0, 0], ["Cd", "1b", "1/3", "2/3", 0.4784], ["Se", "1a", 0, 0, 0.6159], ["S", "1b", "1/3", "2/3", 0.1107]], "relaxed_in": "r²SCAN+rVV10", "starting_structure": "a calculated one from the Materials Project"}, "ground_state": {"method": "r²SCAN+rVV10", "program": "dft", "energy_above_hull_meV_per_atom": 7, "band_gap_eV": 1.19, "magnetic_order": "none"}, "notes_on_the_results": {"notes": ["The gap with spin–orbit coupling is HSE06's, less the 0.10 eV that the coupling takes from the gap in r²SCAN on this structure."]}, "run_times": {"this_property": ["HSE06 single point (4 atoms, 196 k-points): 12 s on 16 vCPUs (AMD EPYC).", "r²SCAN single point, 2 runs (4 atoms): 5 s (450 k-points) and 6 s (144 k-points) on 4 vCPUs.", "r²SCAN single point with band energies, 2 runs (4 atoms, 144 k-points): 5 s (bands at 69 k-points) and 5 s (bands at 3 k-points) on 4 vCPUs.", "r²SCAN+SOC single point with band energies (4 atoms, 144 k-points, with a search for the band edges): 42 s on 16 vCPUs (Intel Xeon).", "Together these used 16 vCPU-minutes.", "Of these, the runs added for a study of the band edges with spin–orbit coupling used 13 vCPU-minutes."]}}